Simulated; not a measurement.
{"formula": "Ti3Fe2Co", "space_group": "P4/mmm", "property": "plasma frequency and Fermi velocity", "method": {"name": "r²SCAN", "program": "The DFT code and BoltzTraP2 26.3.1", "known_error": "In our tests on 28 metals, its plasma frequencies missed the measured ones by 13% in the median and were mostly too high, most of all in the magnets Fe and FeSn, at 1.7 and 2.6 times the measured."}, "notes": ["BoltzTraP2 interpolated the bands from 576 irreducible k-points. The sums over the Fermi surface are at 300 K, without spin–orbit coupling. The plasma frequency is Drude's, unscreened. All electrons are taken to have one mean free path λ, which isn't calculated. Correlations that make electrons heavier are left out.", "These are the figures of the magnetic order that is given, and can change much with that order.", "The remaining notes are on the crystal's structure and ground state.", "r²SCAN puts the magnetic metals Cr, Fe and Co too low in energy beside many of their compounds, so one that has been made can seem unstable, most of all where that element is among its competing phases.", "r²SCAN can give a metal moments that are too large, or that the real one lacks, and can choose the wrong order."], "structure": {"cell": {"a": 2.968, "c": 8.956}, "sites": [["Ti", "1a", 0, 0, 0], ["Ti", "2g", 0, 0, 0.3301], ["Fe", "2h", 0.5, 0.5, 0.1677], ["Co", "1d", 0.5, 0.5, 0.5]], "relaxed_in": "r²SCAN", "starting_structure": "a calculated one from the Alexandria database"}, "values": {"plasma_frequency_eV": 4.39, "rms_fermi_velocity_1e5_m_per_s": 4.62, "resistivity_times_mean_free_path_1e-16_ohm_m2": 12.5, "lowest_plasma_frequency_eV": 4.33, "highest_plasma_frequency_eV": 4.51, "resistivity_times_mean_free_path_along_best_axis_1e-16_ohm_m2": 12.4, "resistivity_times_mean_free_path_along_worst_axis_1e-16_ohm_m2": 12.7, "spin_polarisation_of_current_percent": 49}, "ground_state": {"method": "r²SCAN", "program": "dft", "energy_above_hull_meV_per_atom": 7, "magnetic_order": "ferrimagnetic"}, "notes_on_the_results": {"notes": ["The plasma frequency is 4.33 eV in the ab plane and 4.51 along c, with a root mean square of 4.39.", "The resistivity times λ is 12.4 × 10⁻¹⁶ Ω m² in the ab plane and 12.7 along c, with a harmonic mean of 12.5.", "The mean plasma frequency is 3.79 eV for the majority spin and 2.22 eV for the minority spin, which add in squares. In these sums the two spins have 0.35 and 0.10 states per eV and atom, with root-mean-square velocities of 4.52 and 4.94 × 10⁵ m/s. With one relaxation time, the current's spin polarisation is 49%, in favour of the majority spin."]}, "run_times": {"this_property": ["r²SCAN single point with band energies (6 atoms, 1,152 k-points, bands at 105 k-points, spin-polarised): 41 s on 4 vCPUs (AMD EPYC).", "r²SCAN single point with band energies, 4 runs (6 atoms, 1,152 k-points, spin-polarised): from 16 s (bands at 234 k-points) to 21 s (bands at 576 k-points) on 16 vCPUs (AMD EPYC), summing to 71 s.", "BoltzTraP2, band interpolation and Boltzmann transport, 3 runs (6 atoms): from 12 s (11 bands, 105 irreducible k-points) to 14 s (12 bands, 576 irreducible k-points) on 4 vCPUs (AMD EPYC), summing to 38 s.", "Together these used 24 vCPU-minutes."]}}